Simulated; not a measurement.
{"formula": "BaCaO2", "space_group": "Pnma", "property": "Seebeck coefficient against doping and temperature", "of": {"carriers": "electrons"}, "method": {"name": "Boltzmann equation at a constant relaxation time, on r²SCAN's bands with spin–orbit coupling", "program": "The DFT code and BoltzTraP2 26.3.1", "known_error": "In our only tests with gaps over 1 eV in r²SCAN, on three oxides and TiCoSb, whose gaps reach 2.2 eV, it fell short of all 14 measured coefficients, typically by a third. Our checks add no k-points between the lines that a note describes, so a value can occasionally be off by several times what they show, above all where many bands cross near an edge, as in a supercell."}, "notes": ["Each mass is that of one parabolic band with as many electrons and the same conductivity or Seebeck coefficient.", "The values without an axis are for grains of all orientations side by side.", "While one sign of carrier conducts, the coefficient depends on how the relaxation time changes with energy, and not on its length. The second set of values has scattering in proportion to the density of states, which in doped crystals missed measurements by more, nearly always falling short, and sometimes had the wrong sign.", "Doping only moves the Fermi level in the static crystal's bands, which is crude at 10²¹ per cm³. Phonon drag and polarons are left out, and whether the crystal can be so doped or so heated isn't calculated.", "The remaining notes are on the crystal's structure and ground state.", "The gap in r²SCAN is typically 20 to 30% too narrow, by our tests."], "caution": "Some of these results are doubtful; see the notes after them.", "values": {"net_doping_per_cm3": [1e+18, 1e+19, 1e+20, 1e+21], "seebeck_coefficient_microvolt_per_K": {"300 K": [-458, -264, -100, -32], "600 K": [-550, -353, -169, -69], "900 K": [-611, -413, -225, -102]}, "seebeck_coefficient_with_scattering_by_density_of_states_microvolt_per_K": {"300 K": [-411, -220, null, -3], "600 K": [-499, -302, -122, -1], "900 K": [-548, -351, -162, -13]}, "seebeck_coefficient_by_axis_microvolt_per_K": {"a": {"300 K": [-458, -264, -101, -40], "600 K": [-553, -356, -173, -76], "900 K": [-617, -420, -232, -108]}, "b": {"300 K": [-460, -265, -100, -36], "600 K": [-552, -355, -171, -77], "900 K": [-615, -418, -230, -113]}, "c": {"300 K": [-458, null, null, null], "600 K": [-546, -349, null, null], "900 K": [null, null, null, null]}}, "conductivity_over_relaxation_time_1e18_per_ohm_m_s": {"300 K": [0.037, 0.37, 3.5, 27], "600 K": [0.035, 0.35, 3.4, 26], "900 K": [0.033, 0.33, 3.2, 25]}, "conductivity_over_relaxation_time_by_axis_1e18_per_ohm_m_s": {"a": {"300 K": [0.03, 0.3, 2.9, 26], "600 K": [0.029, 0.29, 2.8, 25], "900 K": [0.028, 0.27, 2.7, 23]}, "b": {"300 K": [0.047, 0.47, 4.6, 38], "600 K": [0.046, 0.46, 4.4, 37], "900 K": [0.043, 0.43, 4.2, 35]}, "c": {"300 K": [0.033, null, 3.1, null], "600 K": [0.031, 0.3, null, null], "900 K": [null, null, null, null]}}, "fermi_level_above_the_conduction_band_bottom_eV": {"300 K": [-0.07, -0.01, 0.09, 0.4], "600 K": [-0.2, -0.08, 0.07, 0.38], "900 K": [-0.35, -0.17, 0.03, 0.34]}, "conductivity_mass_in_electron_masses": {"300 K": [0.77, 0.77, 0.8, 1.0], "600 K": [0.8, 0.81, 0.83, 1.1], "900 K": [0.86, 0.86, 0.89, 1.1]}, "seebeck_mass_in_electron_masses": {"300 K": [0.76, 0.76, 0.77, 1.1], "600 K": [0.78, 0.78, 0.79, 1.2], "900 K": [0.83, 0.83, 0.85, 1.2]}, "highest_power_factor_over_relaxation_time_1e10_W_per_m_K2_s": {"300 K": 3.7, "600 K": 12, "900 K": 26}, "doping_at_that_power_factor_per_cm3": {"300 K": 6e+19, "600 K": 1e+21, "900 K": 1e+21}, "seebeck_coefficient_at_that_power_factor_microvolt_per_K": {"300 K": -132, "600 K": -69, "900 K": -102}, "with_a_coefficient_of_at_least_100_microvolt_per_K": {"highest_power_factor_over_relaxation_time_1e10_W_per_m_K2_s": {"600 K": 10}, "doping_at_that_power_factor_per_cm3": {"600 K": 2e+20}, "seebeck_coefficient_at_that_power_factor_microvolt_per_K": {"600 K": -131}}, "gap_of_these_bands_eV": 3.3}, "structure": {"cell": {"a": 6.256, "b": 3.713, "c": 12.127}, "sites": [["Ba", "4c", 0.0896, 0.25, 0.1421], ["Ca", "4c", 0.413, 0.25, 0.8926], ["O", "4c", 0.1561, 0.25, 0.752], ["O", "4c", 0.2158, 0.25, 0.4817]], "relaxed_in": "r²SCAN", "starting_structure": "a calculated one from the Materials Project"}, "ground_state": {"method": "r²SCAN", "program": "dft", "energy_above_hull_meV_per_atom": 59, "magnetic_order": "none"}, "notes_on_the_results": {"notes": ["The bands have a gap of 3.30 eV, against a gap of 3.30 eV without spin–orbit coupling.", "The sums count the calculated bands' states within 1.2 eV of the band edges, with BoltzTraP2's limit on the Fermi function's argument (fd._FD_XMAX) set to 60. For the second set, our script finds the mean squared velocity at each energy in bins of 0.005 meV, on up to eight randomly shifted k-meshes.", "BoltzTraP2 interpolated the bands from 203 k-points that symmetry leaves distinct, and misses further points near the edges by about 1 meV. The crystal's lattice planes lie up to 12.1 Å apart, so each k-point near a band edge was put on a line of 12 across the zone, at right angles to those planes. As a check, the sums were repeated with lines of half as many, and with a Fourier series that is smoother from one line to the next, each time with other random shifts. That changes the given tables of Seebeck coefficients and conductivities by 5% or less, with a coefficient's size taken as at least 86 μV/K and at most 500. Any that it changes by over 5%, or doesn't give, is null, as is an axis's coefficient wherever its conductivity is. So is any mass or power factor that rests on one, or itself changes by over 10%, or whose best doping isn't settled.", "The highest power factor is sought among the dopings of 10¹⁷ to 10²¹ per cm³ that give the coefficient the carriers' own sign, and leave the Fermi level within 0.5 eV of the gap. At 600 and 900 K it is still rising at one of those limits. At 600 K its coefficient is under 100 μV/K in size, so the carriers' own conduction of heat would leave a poor thermoelectric."]}, "run_times": {"this_property": ["r²SCAN+SOC single point with band energies, 2 runs (16 atoms, 30 k-points): 15 s (bands at 36 k-points) and 26 s (bands at 73 k-points) on 16 vCPUs (AMD EPYC).", "r²SCAN+SOC single point with band energies (16 atoms, 30 k-points, bands at 128 k-points): 59 s on 16 vCPUs (Intel Xeon).", "BoltzTraP2, band interpolation and Boltzmann transport, 3 runs (16 atoms, 18 bands): from 26 s (116 irreducible k-points) to 34 s (203 irreducible k-points) on 4 vCPUs (AMD EPYC), summing to 91 s.", "Together these used 33 vCPU-minutes."]}}